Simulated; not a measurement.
{"formula": "BN", "space_group": "F-43m", "property": "quasiparticle band gap", "method": {"name": "G₀W₀ from r²SCAN, without phonons or spin–orbit coupling", "program": "dft", "known_error": "In our tests on 44 semiconductors without heavy atoms, none an oxide, G₀W₀ from r²SCAN missed the measured band gap by 0.15 eV on average, and was more often too wide."}, "notes": ["Excitons absorb light below this gap: by some tens of meV in a covalent semiconductor, by up to several tenths of an eV in an oxide, and by 1 to 4 eV where molecular ions or separate groups, such as NO₂⁻ or VO₄³⁻, hold them.", "The DFT code gives the quasiparticle levels, and our own scripts extrapolate them in plane waves and k-points and interpolate them onto a denser mesh of k-points.", "The remaining notes are on the crystal's structure and ground state.", "The measured crystal that matches it was made under high pressure, and may be only metastable at normal pressure.", "A real form can lie above another if it is made at high pressure or temperature. DFT can also misrank two forms, as r²SCAN puts rutile above anatase, and hcp Co above bcc."], "values": {"band_gap_eV": 6.6, "gap_type": "indirect", "valence_top_at": "Γ", "conduction_bottom_at": "X", "least_direct_gap_eV": 11.57, "least_direct_gap_at": "Γ", "numerical_error_eV": 0.1, "quasiparticle_weight_at_valence_top": 0.84, "quasiparticle_weight_at_conduction_bottom": 0.86, "gap_between_the_same_states_in_r²SCAN_eV": 5.0, "gap_between_the_same_states_with_bare_exchange_eV": 13.3}, "measured": ["The measured band gap is 6.36 eV, at an unstated temperature, taken here to be of the form with space group F-43m (quoted by Jana and Śmiga, arXiv:2611.38481, 2026).", "A measured gap includes the effects of vibrations and of spin–orbit coupling, which usually narrow it, and an optical one is lower again by the exciton's binding. Where the gap is indirect, a value that isn't said to be direct or indirect may be the lowest direct gap.", "Measured: band gap 6.0 eV (cubic (zincblende), indirect).", "Measured: band gap 6.4 eV (zincblende, 300 K, indirect).", "Measured: band gap 6.4 eV (zincblende, 300 K).", "Measured on BN (hexagonal layered, P63/mmc): smallest direct gap 6.36 eV (film, 300 K, photocurrent excitation spectroscopy).", "Measured on BN (hexagonal (layered), P63/mmc): smallest direct gap 6.42 eV (film, 300 K, photocurrent excitation spectroscopy).", "Measured on BN (hexagonal (h-BN), P63/mmc): smallest direct gap 6.45 eV (film, doped, 300 K, photocurrent excitation spectroscopy)."], "structure": {"cell": {"a": 3.61}, "sites": [["B", "4a", 0, 0, 0], ["N", "4c", 0.25, 0.25, 0.25]], "relaxed_in": "r²SCAN", "starting_structure": "a measured one from the Crystallography Open Database"}, "ground_state": {"method": "r²SCAN", "program": "dft", "energy_above_hull_meV_per_atom": 59, "band_gap_eV": 5.0, "magnetic_order": "none"}, "notes_on_the_results": {"notes": ["On 512 k-points, with the screening and the empty bands cut off at 100 eV, G₀W₀'s gap is an unconverged 6.01 eV. Extrapolating the mesh, from 216 and 512 points, changes that by −0.01 eV. Extrapolating the basis, by runs with harder PAW files and cutoffs of up to 600 eV on a coarser mesh, changes it by +0.60 eV. The numerical error is about ±0.10 eV, mostly from carrying the basis's effect from the coarser mesh to the edge states.", "The remaining notes are on the crystal's structure and ground state.", "The crystal lies 59 meV per atom above another structure of this formula, a measured one (COD 9008997) in space group P6_3/mmc, whose strongest bonds, judged by their lengths, form layers."]}, "run_times": {"this_property": ["G₀W₀@r²SCAN quasiparticle energies with their ground state, 6 runs (2 atoms): from 1 s (3×3×3 k-mesh, 31 bands, 100 eV screening cutoff) to 11 s (8×8×8 k-mesh, 31 bands, 100 eV screening cutoff) on 4 vCPUs (Intel Xeon), summing to 34 s.", "r²SCAN single point with band energies (2 atoms, 9×9×9 k-mesh, bands at 13 k-points): 2 s on 4 vCPUs (Intel Xeon).", "Together these used 2.4 vCPU-minutes."]}}